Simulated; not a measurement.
{"formula": "Ba3Au2Sn7", "space_group": "Cmmm", "property": "Mössbauer parameters", "of": {"nucleus": "119Sn"}, "method": {"name": "r²SCAN", "program": "dft", "known_error": "In our tests its isomer shifts missed 27 measured ones by 0.12 mm/s on average, and its splittings were typically a quarter off, and too large for tin(II)."}, "notes": ["The parameters are for atoms at rest. Velocities are for the γ ray of 23.87 keV. The splitting has the sign of eQVzz, for the excited level's tabulated quadrupole moment Q of −132 mb (Stone, IAEA, INDC(NDS)-0833, 2021). A site's number counts its element's sites in the structure's order.", "The isomer shift is against CaSnO₃ or SnO₂, from the density at the nucleus by a straight line that is fitted to the measured shifts of 27 sites. How well it ranks similar crystals hasn't been tested.", "Spin–orbit coupling is left out, which can move the gradients at and beside Au and Sn. In our tests it moved some heavy elements' by next to nothing, and Bi's in Bi₂Se₃ by over half.", "Where the asymmetry is near 1, the signs and Vzz's axis say little."], "structure": {"cell": {"a": 4.879, "b": 29.611, "c": 4.977}, "sites": [["Ba", "2a", 0, 0, 0], ["Ba", "4j", 0, 0.3195, 0.5], ["Au", "4i", 0, 0.1313, 0], ["Sn", "2c", 0.5, 0, 0.5], ["Sn", "4i", 0, 0.2233, 0], ["Sn", "4i", 0, 0.4155, 0], ["Sn", "4j", 0, 0.0841, 0.5]], "relaxed_in": "r²SCAN", "starting_structure": "a calculated one from the Alexandria database"}, "values": {"sites": {"Sn1": {"isomer_shift_mm_per_s": 2.76, "quadrupole_splitting_mm_per_s": -1.17, "Vzz_1e21_V_per_m2": 14.1, "asymmetry": 0.09, "Vzz_axis": "along b"}, "Sn2": {"isomer_shift_mm_per_s": 2.05, "quadrupole_splitting_mm_per_s": -1.12, "Vzz_1e21_V_per_m2": 12.3, "asymmetry": 0.81, "Vzz_axis": "along a"}, "Sn3": {"isomer_shift_mm_per_s": 2.4, "quadrupole_splitting_mm_per_s": -1.36, "Vzz_1e21_V_per_m2": 14.6, "asymmetry": 0.88, "Vzz_axis": "along c"}, "Sn4": {"isomer_shift_mm_per_s": 2.47, "quadrupole_splitting_mm_per_s": 1.21, "Vzz_1e21_V_per_m2": -13.7, "asymmetry": 0.64, "Vzz_axis": "along b"}}, "mean_isomer_shift_mm_per_s": 2.37}, "ground_state": {"method": "r²SCAN", "program": "dft", "energy_above_hull_meV_per_atom": 83, "magnetic_order": "none"}, "notes_on_the_results": {"notes": ["By Löwdin's projections, Sn1's valence shell holds 1.56 s and 2.30 p electrons, of which the p orbital along the axis of Vzz holds 0.67 electrons, and the two across it 0.82 each on average; Sn3's valence shell holds 1.54 s and 2.64 p electrons, of which the p orbital along the axis of Vzz holds 0.75 electrons, and the two across it 0.94 each on average; Sn4's valence shell holds 1.56 s and 2.59 p electrons, of which the p orbital along the axis of Vzz holds 0.97 electrons, and the two across it 0.81 each on average. These counts move charge from anions to cations, so they compare only between sites with like neighbours, and to about 0.03 electron. In our tests an imbalance of under 0.2 electron followed the gradient poorly. In a few test crystals an s electron was worth about +3.6 mm/s of shift, and a p electron −0.4."]}, "run_times": {"this_property": ["r²SCAN single point with electric field gradients, 2 runs (12 atoms): 13 s (240 k-points) and 19 s (640 k-points) on 16 vCPUs (AMD EPYC).", "r²SCAN single point (12 atoms, 240 k-points): 19 s on 16 vCPUs (AMD EPYC).", "Together these used 14 vCPU-minutes."]}}